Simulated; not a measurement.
{"formula": "Ca3Cu2O4F2", "space_group": "I4/mmm", "property": "magnetic ordering temperature, exchange couplings and magnons", "method": {"name": "r²SCAN linear response, with a classical Monte Carlo", "program": "The DFT code and UppASD 6.0.2"}, "notes": ["The spins are turned slightly, with all the electrons free to relax, and the energy is mapped on E = −Σ J e·e over pairs of unit vectors, so a positive J favours parallel spins.", "The response leaves out the U with which the crystal was relaxed.", "The Curie–Weiss temperature is much rougher than an ordering temperature, and can have the wrong sign where couplings compete.", "A coupling's neighbours are the number of such pairs that an atom of its first site has, on average.", "With the same couplings, quantum spins S would have mean-field and Curie–Weiss temperatures (S + 1)/S times as large as these classical ones.", "The remaining notes are on the crystal's structure and ground state.", "In our tests on ten oxides and oxychlorides of divalent Cu, the gap in r²SCAN with a U missed measured ones by 0.4 eV on average, and was from 1.0 too narrow to 0.4 too wide.", "r²SCAN+U can choose the wrong magnetic order, or give one to a crystal that really has none."], "caution": "Some of these results are doubtful; see the notes after them.", "values": {"neel_temperature_K": 282, "mean_field_temperature_K": 475, "curie_weiss_temperature_K": -334, "model_keeps_the_order": true, "magnon_bandwidth_meV": 556, "fastest_magnon_speed_km_per_s": 180, "mean_spins_with_what_they_induce_μB": {"Cu": 0.61}, "chief_couplings": [{"pair": "Cu–Cu", "distance_Å": 3.09, "neighbours": 1, "spins": "opposed", "J_meV": -1.9}, {"pair": "Cu–Cu", "distance_Å": 3.82, "neighbours": 4, "spins": "opposed", "J_meV": -22.5}, {"pair": "Cu–Cu", "distance_Å": 4.92, "neighbours": 4, "spins": "parallel", "J_meV": 0.35}, {"pair": "Cu–Cu", "distance_Å": 5.4, "neighbours": 4, "spins": "parallel", "J_meV": 8.0}, {"pair": "Cu–Cu", "distance_Å": 7.64, "neighbours": 4, "spins": "parallel", "J_meV": -4.6}, {"pair": "Cu–Cu", "distance_Å": 8.54, "neighbours": 8, "spins": "opposed", "J_meV": -1.7}, {"pair": "Cu–Cu", "distance_Å": 10.81, "neighbours": 4, "spins": "parallel", "J_meV": 1.6}]}, "structure": {"cell": {"a": 3.821, "c": 18.583}, "sites": [["Ca", "2a", 0, 0, 0], ["Ca", "4e", 0, 0, 0.1669], ["Cu", "4e", 0, 0, 0.4168], ["O", "8g", 0, 0.5, 0.086], ["F", "4e", 0, 0, 0.2875]], "relaxed_in": "r²SCAN+U (U = 3 eV on Cu)", "starting_structure": "a calculated one from the Open Quantum Materials Database"}, "ground_state": {"method": "r²SCAN+U", "program": "dft", "energy_above_hull_meV_per_atom": 69, "magnetic_order": "antiferromagnetic"}, "notes_on_the_results": {"notes": ["In this calculation it is an insulator.", "All of one atom's couplings add up to: Cu +123 meV. In such a sum each counts as positive where it favours this order. The model fades them out between 7 and 14 Å, and each sum is of the faded ones, though the chief couplings are given whole. In the model, parallel spins lie 105 meV per spin above this order, with the structure held.", "In the model this order is stable against every small turn, so no spiral, canting or other order lies lower.", "In one direction its order has next to no stiffness, since its layers or chains are hardly coupled or since couplings cancel, and a lone layer or chain of such spins never quite orders. So the Monte Carlo's figure is only an estimate: the temperature at which the order spreads across the finite sample that was simulated, or across one of its layers. Whether and where the real crystal orders would depend on its anisotropy and on quantum fluctuations, which are left out.", "The magnons are from linear spin-wave theory without anisotropy. The long waves' speed in the slowest direction couldn't be settled.", "The response is on a k-mesh of 100 points, with a smearing of 0.05 eV.", "On Cu, r²SCAN's magnons are probably too high, as Sr₂CuO₂Cl₂'s are by nearly half."]}, "run_times": {"this_property": ["r²SCAN single point (22 atoms, 75 k-points, spin-polarised, light settings): 43 s on 4 vCPUs (Intel Xeon).", "r²SCAN single point with exchange couplings (22 atoms, 100 k-points, spin-polarised): 3.5 min on 16 vCPUs (Intel Xeon).", "UppASD, classical Heisenberg Monte Carlo temperature scan with the model's ground state and spin waves (4 spins and 346 couplings per cell, supercells of some thousands of spins): 3.9 min on 2 vCPUs (AMD EPYC).", "Together these used 67 vCPU-minutes."]}}